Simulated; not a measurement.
{"formula": "Na3PaNp2N6", "space_group": "C2/m", "property": "refractive index and optical absorption", "method": {"name": "r²SCAN by independent particles, moved to HSE06's gap, without excitons, local fields, phonons or spin–orbit coupling", "program": "dft", "known_error": "We have no test on magnets, and in our tests on 54 other crystals with direct gaps over 1.2 eV, it missed the refractive index measured below the gap by 3% on average."}, "notes": ["Spin–orbit coupling, which is left out, splits a partly filled f shell, and may change the gap and this spectrum markedly.", "The onsets share the error of HSE06's gap. We have no test on such magnets, and in our tests on four magnetic dioxides of actinides HSE06 missed the measured gap by 0.3 eV on average.", "Coordinates of k are in the reciprocal axes of the conventional cell.", "The remaining notes are on the crystal's structure and ground state.", "Few compounds of Pa have been made, so a missing competing phase is likelier than usual.", "A partly filled 5f shell has several states in r²SCAN, and a calculation can end in one that is up to 0.1 eV per atom above the lowest, with another gap and another ranking of the magnetic orders.", "The ground state's moments on neptunium are the spins alone, without the orbital moments that spin–orbit coupling brings. The real moments on neptunium, and their order, may be quite different, or they may vanish.", "r²SCAN puts the filled 5f levels of neptunium too high and the empty ones too low, so the real gap may be much wider than r²SCAN's.", "With spin–orbit coupling a gap in r²SCAN is usually too narrow, so it needn't be nearer the real one than the gap without.", "r²SCAN can choose the wrong magnetic order, or give one to a crystal that really has none."], "caution": "Some of these results are doubtful; see the notes after them.", "structure": {"cell": {"a": 14.554, "b": 3.627, "c": 7.111, "beta": 102.93}, "sites": [["Na", "2a", 0, 0, 0], ["Na", "4i", 0.3291, 0, 0.663], ["Pa", "2c", 0, 0, 0.5], ["Np", "4i", 0.3314, 0, 0.1674], ["N", "4i", 0.1491, 0, 0.6094], ["N", "4i", 0.1891, 0, 0.0667], ["N", "4i", 0.4777, 0, 0.2718]], "relaxed_in": "r²SCAN", "starting_structure": "a calculated one from the Alexandria database"}, "values": {"refractive_index_at_long_wavelengths": 2.45, "electronic_permittivity": 5.99, "refractive_index_at_589_nm": 2.66, "refractive_index_at_589_nm_by_polarisation": {"at 26° from c": 2.18, "along b": 2.75, "at 39° from a": 2.98}, "birefringence_at_long_wavelengths": 0.677, "birefringence_at_589_nm": 0.797, "abbe_number": null, "onset_of_direct_absorption_at_1_per_μm_eV": 2.39, "onset_above_band_gap_eV": 0.13, "onset_of_direct_absorption_at_10_per_μm_eV": 2.54, "direct_absorption_at_589_nm_per_μm": 0, "efficiency_of_an_ideal_solar_cell_0.5_μm_thick_by_direct_absorption_percent": 13.6}, "ground_state": {"method": "r²SCAN", "program": "dft", "energy_above_hull_meV_per_atom": null, "magnetic_order": "ferromagnetic", "kind_of_order_is_decided_in_this_method": false}, "notes_on_the_results": {"notes": ["Every transition is moved up by 1.41 eV, which makes the least direct gap 2.39 eV, as in HSE06. The band gap in HSE06 is 2.26 eV, and without phonons nothing is absorbed between the two.", "The transition across r²SCAN's least direct gap, at a point near k = (0.75, 0.35, −0.47), is weak: its Kane energy 2|p|²/m is 0.08 eV, as a mean over polarisations. The first transition at that point whose mean Kane energy is 1 eV or more lies 2.97 eV higher.", "Some polarisation reaches 1 per μm at 2.39 eV, and at 2.52 eV all of them do, a spread of 0.13 eV. The first polarisation lies along b and the last nearly perpendicular to the bc plane, 90° apart.", "Up to 9 eV, the mean ε₂, smoothed by 0.1 eV, has peaks of 2.1 at 2.6 eV, 1.5 at 3.8 eV and 7.3 at 5.8 eV.", "The mean index rises by 0.3084 from 656 to 486 nm, for an Abbe number of 5.4, which doesn't count, since the crystal absorbs at or near those wavelengths.", "Sunlight (AM1.5G) offers 9.7 mA/cm² above the band gap of 2.26 eV, of which a film 500 nm thick on a mirror, with no reflection at its front, absorbs 7.6 by direct transitions. With only the radiative loss of a perfect absorber with that gap, a film's efficiency would be 13.6%. That is as uncertain as the absorption near the edge.", "The shift exceeds the gap that it corrects, so the strength of the absorption near the edge is uncertain. Where that absorption is strong, the index is uncertain too, even at long wavelengths. In a magnet one shift for all transitions is crude, and those within an ion's own shell, which colour many such crystals, are missing. With Pa and Np, spin–orbit coupling could lower the edge by anything from almost nothing to about 1.2 eV, and no value from this spectrum is corrected for that. If p, d or f levels of Pa and Np form a band edge, spin–orbit coupling mixes them, which can brighten a weak or forbidden transition, though not one that parity forbids, and can shrink the spread between polarisations. r²SCAN misplaces the f levels of Pa and Np, so the transitions from or to them are unreliable.", "The remaining notes are on the crystal's structure and ground state.", "The magnetic order is undecided, since the lowest states are too close to rank with confidence.", "The gap depends on the order: in r²SCAN and on the same k-points, another state, with opposed spins and no net moment, has a gap that is 0.12 eV wider.", "A run with spin–orbit coupling can settle in several states, so it was started both afresh and from the saved density of a run without the coupling. The start from the density gives the values with the coupling, since it ended 62 meV per Np atom below the fresh start, which had a gap of 0.39 eV. These starts can't rule out a still lower state. Each run that read the density was on the DFT code, and its time includes a repeat of the run that saved it."]}, "run_times": {"this_property": ["HSE06 single point with band energies, 2 runs (12 atoms, 36 k-points, bands at 8 k-points, spin-polarised): 3.4 to 4.1 min each on 16 vCPUs (Intel Xeon).", "PBEsol+U single point, 3 runs (12 atoms, 15 k-points, spin-polarised): 17 to 58 s each on 4 vCPUs (Intel Xeon), summing to 99 s.", "PBEsol+U search for the lowest filling of the orbitals (12 atoms, 15 k-points, spin-polarised, light settings): 79 s on 4 vCPUs (Intel Xeon).", "r²SCAN single point with independent-particle optics, 2 runs (12 atoms, 288 k-points, spin-polarised): 2.0 min (1 k-point for the optics, 53 empty bands) and 15 min (75 empty bands, k·p interpolation between the k-points) on 16 vCPUs (Intel Xeon).", "Together these used 6.9 vCPU-hours."]}}